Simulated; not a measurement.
{"formula": "HoRu2Ge2", "space_group": "I4/mmm", "property": "relaxed structure and formation energy", "method": {"name": "r²SCAN", "program": "our DFT code", "known_error": "On compounds of trivalent lanthanides with 4f in the core in our tests, it missed measured volumes by 1.5% and five formation enthalpies by 0.1 eV per atom on average. Its competing phases and elements may have used one too. Put on one zero, their energies agreed within 0.13 meV per atom in nine of ten, but about one magnetic run in fifty ended in another state."}, "notes": ["A learned potential took the relaxation's first steps, and DFT finished it. No distortion of lower symmetry was looked for, except any that an order of spins or orbitals brings, so the crystal may be unstable against one.", "The hull is built from a list of measured and predicted phases of these elements, in the same method. Most of those were relaxed by a learned potential and then loosely by DFT, which in a few left the potential's cell as it was.", "The states at the Fermi level are averaged over about 0.1 eV.", "The formation energy is relative to hcp Ho (taken without spin, though weak 5d moments would lower it by about 20 meV per atom), hcp Ru and diamond Ge.", "Our list of phases has no other structure of this formula, so none was compared.", "Ho is calculated as trivalent, with its 4f electrons held in the core, so their moment and levels are left out. Its PAW file is pslibrary's, regenerated with an added f projector that was set by agreement with VASP.", "Holding 4f in the core leaves false steps in formation energy from one lanthanide to the next. The energy above the hull mostly cancels these steps. A frozen 4f shell overstates the lanthanides' contraction. In our r²SCAN tests against measured cells, insulators' volumes were typically 2% too large with Pr or Nd and 1 to 2% too small with Dy to Tm, against 0.5% too large with Y, La or Lu."], "values": {"formation_energy_eV_per_atom": -0.703, "energy_above_hull_meV_per_atom": 0, "band_gap_eV": 0.0, "states_at_fermi_level_per_eV_per_atom": 0.43, "unenhanced_sommerfeld_coefficient_mJ_per_K2_per_mol_of_atoms": 1.02, "density_g_per_cm3": 9.74, "volume_Å3_per_atom": 17.47, "magnetic_order_without_4f_moments": "none", "dimensions_of_bonding": 3, "is_polar": false, "nearest_neighbours_Å": {"Ru–Ge": 2.42, "Ho–Ru": 3.23}, "neighbours": {"Ho": "8 Ru at 3.23 Å and 8 Ge at 3.25 Å [2 more Ge at 3.60 Å]", "Ru": "4 Ge at 2.42 Å, 4 Ru at 2.99 Å and 4 Ho at 3.23 Å", "Ge": "4 Ru at 2.42 Å, 1 Ge at 2.54 Å and 4 Ho at 3.25 Å [1 more Ho at 3.60 Å]"}, "lowest_mixture_of_other_formulas": [{"formula": "Ho4Ru7Ge6", "space_group": "Im-3m", "share_of_atoms": 0.773, "formation_energy_eV_per_atom": -0.682, "structure_is_by_analogy": true}, {"formula": "Ru2Ge3", "space_group": "Pbcn", "share_of_atoms": 0.136, "formation_energy_eV_per_atom": -0.326, "structure_is_from": "the Materials Project"}, {"formula": "Ho2Ru3Ge5", "space_group": "Ibam", "share_of_atoms": 0.091, "formation_energy_eV_per_atom": -0.677, "structure_is_from": "the Materials Project"}], "energy_above_that_mixture_meV_per_atom": -70}, "structure": {"cell": {"a": 4.232, "c": 9.752}, "sites": [["Ho", "2a", 0, 0, 0], ["Ru", "4d", 0, 0.5, 0.25], ["Ge", "4e", 0, 0, 0.3696]], "relaxed_in": "r²SCAN", "before_relaxation": {"source": "a calculated one from the Materials Project", "space_group": "I4/mmm", "cell": {"a": 4.233, "c": 9.765}, "sites": [["Ho", "2a", 0, 0, 0], ["Ru", "4d", 0, 0.5, 0.25], ["Ge", "4e", 0, 0, 0.3696]]}}, "notes_on_the_results": {"notes": ["The relaxed crystal is itself among the listed phases, one from the Materials Project, and the Materials Project or the COD lists a sample in its space group.", "No lower state came from starting with parallel or opposed spins."]}, "run_times": {"relaxation_and_ground_state": ["Our DFT code, r²SCAN single point, 13 runs: from 7 s (5 atoms, 400 k-points, light settings) to 25 s (10 atoms, 216 k-points, spin-polarised, light settings) on 4 vCPUs (AMD EPYC), summing to 2.8 min.", "Our DFT code, r²SCAN relaxation, 2 runs (5 atoms): 13 s (512 k-points, 5 steps) and 20 s (972 k-points, 4 steps) on 4 vCPUs (AMD EPYC).", "Our DFT code, r²SCAN single point with band energies (5 atoms, 512 k-points, bands at 210 k-points): 16 s on 4 vCPUs (AMD EPYC).", "Together these used 15 vCPU-minutes."]}}